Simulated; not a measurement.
{"formula": "CuAl2CrTi2S8", "space_group": "Cm", "property": "magnetic moments under pressure", "method": {"name": "r²SCAN, from cells of slightly less and more volume with the shape and atoms relaxed, at 0 K", "program": "dft", "known_error": "In our tests of r²SCAN on three strongly magnetic metals, the net moment's fall with pressure was within 12% of the measured one in two of them, but three times too small in YFe₂, and in 29 crystals whose d ln m/d ln V was 1 or more, another meta-GGA found no magnetic order in half, and typically differed by a factor of two in the rest."}, "notes": ["The remaining notes are on the crystal's structure and ground state.", "r²SCAN can give a metal moments that are too large, or that the real one lacks, and can choose the wrong order."], "caution": "The crystal's structure or ground state is in some doubt; see the notes after the results.", "values": {"log_moment_slope_with_log_volume": 0.75, "hydrostatic_bulk_modulus_GPa": 95.4}, "structure": {"cell": {"a": 12.232, "b": 6.979, "c": 7.165, "beta": 124.82}, "sites": [["Cu", "2a", 0, 0, 0], ["Al", "2a", 0.2568, 0, 0.7612], ["Al", "2a", 0.6233, 0, 0.8801], ["Cr", "2a", 0.6273, 0, 0.3699], ["Ti", "4b", 0.3657, 0.2808, 0.3686], ["S", "2a", 0.3811, 0, 0.6169], ["S", "2a", 0.3822, 0, 0.1485], ["S", "2a", 0.8608, 0, 0.1102], ["S", "2a", 0.8636, 0, 0.6192], ["S", "4b", 0.1174, 0.2619, 0.6189], ["S", "4b", 0.1265, 0.2668, 0.1263]], "relaxed_in": "r²SCAN", "starting_structure": "a calculated one from the Materials Project"}, "ground_state": {"method": "r²SCAN", "program": "dft", "energy_above_hull_meV_per_atom": 28, "magnetic_order": "antiferromagnetic"}, "notes_on_the_results": {"notes": ["With 2% less and more volume (steps of 0.02 in ln V), and the shape and atoms relaxed, in the same magnetic order, the pressure changes by +1.99 and −1.82 GPa, which is a bulk modulus of 95.4 GPa. Each 1% of volume changes a by 0.35%, b by 0.36% and c by 0.31%, and the angles too.", "The integral of the spin density's size, which is 0.38 μB per atom, changes by −1.53% when squeezed and by +1.46% when stretched, so d ln m/d ln V is 0.75.", "The remaining notes are on the crystal's structure and ground state.", "The ground state's bands, in r²SCAN, touch or overlap only slightly, and that functional can close a real gap."]}, "run_times": {"this_property": ["r²SCAN relaxation in a fixed cell, 9 runs (28 atoms, 192 k-points, spin-polarised): from 1.8 min (1 step) to 5.8 min (5 steps) on 16 vCPUs (AMD EPYC), summing to 36 min."]}}